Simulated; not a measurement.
{"stack_from_the_bottom_up": "Mo(110) | Mo-terminated Mo5Si3(110)", "subject": "The electrical resistance and the adhesion of a clean, sharp join of two conductors, as at the floor of a via in a chip's wiring.", "series": ["Sharp joins with Mo(110) (what changes is the other conductor, and with it the match of the lattices)", "Sharp joins with Mo-terminated Mo5Si3(110) (what changes is the other conductor, and with it the match of the lattices)"], "method": {"structure": "Plane-wave PAW r²SCAN in our DFT code, at 0 K, with a smooth cutoff centred on 450 eV and no spin–orbit coupling. The slab has 202 atoms and 130 Å², with vacuum beyond it and a dipole correction. Its crystals share one plane lattice, at which each bulk was relaxed along the normal. Each lead's outer planes keep that bulk's spacing, and the upper ones move as one block. The rest was relaxed with 6 k-points in the plane and 0.2 eV of Gaussian smearing, with spin. The candidate forms were ranked without spin, and only the lowest few were tried with it.", "search": "The learned potentials PET-MAD-XS and PET-MAD proposed forms, in 360 relaxations and short anneals. Those varied each crystal's translation and twin, and the number of each lead's atoms at its face (by whole formula units), which come from or go to its bulk. 2 of 2 independent searches ended within 0.01 J/m² of PET-MAD's lowest. r²SCAN relaxed 4 forms, and the lowest that kept both leads' crystals whole is given. The faces, their terminations and orientation, and the repeat were chosen, and not searched. The interfaces were kept sharp, so mixing and reaction weren't tried.", "resistance": "Landauer transmission at zero bias between two semi-infinite perfect crystals, from plane-wave PAW DFT in our DFT code, in r²SCAN, PBEsol and LAK (the meta-GGA of Lebeda, Aschebrock and Kümmel), all on one structure. The junction's potential comes from a slab of 484 atoms, with about 15 Å or more of each crystal, k-points that span 38 Å or more, a Gaussian smearing of 0.1 eV and no search for lower electronic states. Each crystal's potential comes from a bulk run of its own. The plane waves fade out smoothly around 450 eV in r²SCAN, 300 eV in PBEsol and 570 eV in LAK. The conductance per area, G, is averaged over the electrons' energies at 300 K, with the atoms at rest, and is summed over 42 inequivalent k-points in r²SCAN, on a fixed mesh of 10×8. With G₁ and G₂ the perfect crystals' ballistic conductances, the specific resistance is 1/G − (1/G₁ + 1/G₂)/2, a formula that takes the arriving electrons' directions to be randomised. 1 fΩ m² is 10⁻¹⁵ Ω m².", "adhesion": "The work of adhesion parts two materials. A bare lead is left with a perfect, pure face, for which any atoms come from or go to its bulk. Each half keeps the stack's plane lattice, and was shaken and relaxed by r²SCAN, with no search for reconstructions. The energies are single points with 16 k-points and 0.15 eV of smearing, extrapolated to none, each with a search for lower electronic states, which tries other magnetic orders in r²SCAN only. PBEsol and RPBE use r²SCAN's structures, scaled evenly to their own mean volume of the two leads."}, "checks_and_errors": {"resistance": "This method missed its lab check. On sharp joins of 27 pairs of elemental metals, the main method differed from the resistances measured in cold, mostly sputtered multilayers by a factor of 1.8 on average, with 16 too high, and several off by over threefold. A magnet counted by a quarter of the sum of its two spins' resistances. Without the 4 pairs that mix most in those samples the mean factor was 1.6. Where two pairs' measurements differ by over 75%, it ordered them rightly 83% of the time. Through a layer of h-BN it was many orders of magnitude under the one measurement, whose transferred sheet may not have been in clean contact. We found no usable measurement for a conducting liner, a residue or a compound's join. As a second code, SIESTA with TBtrans repeated 88 of our smaller junctions in PBEsol, on the same structures and by the same formula. Of those, 53 had a liner or residue, and 81 were drawn at random. It gave no result on 2 more. It hadn't finished 2 more. Our DFT code's whole resistance differed from SIESTA's by a median 1.9%, and by at most 17%.", "adhesion": "Works of adhesion missed our lab check, on 12 similar pairs, nearly all with Cu. Clean cells at 0 K differed from the measurements, most of which were made hot, by 99% of their size on average (10 too high).", "our_tests_of_these_stacks": "In 12 stacks, longer leads with refined k-points moved the resistance by under 4%, but by 9% through graphene. In eight, denser k-points moved the work by under 1%. Relaxing 4 Å more of each lead moved the work by up to 3%, and the resistance by up to 4% in six joins and by 5, 9 and 21% through three crystalline films. In 12 joins drawn at random, a search of twice the effort from another seed found a form over 0.01 J/m² lower once, by 0.02 J/m². Another orientation can change both values far more. ", "limits": "A real join is often rough, mixed or contaminated. A small repeat has no widely spaced misfit dislocations, and fixes the crystals' orientation and strain."}, "layers_in_r²SCAN": {"lower Mo": {"crystal": "bcc", "surface_cells": 18, "principal_strains_in_the_plane_percent": [1.8, 1.0], "strain_along_the_normal_percent": -1.2}, "upper Mo5Si3": {"crystal": "W5Si3 type", "surface_cells": 4, "principal_strains_in_the_plane_percent": [-1.0, -1.7], "strain_along_the_normal_percent": 1.0, "least_angle_between_its_closest_rows_and_those_of_the_crystal_below_deg": 7}, "atoms_added_to_the_lower_and_the_upper_lead's_perfect_face": [0, 0]}, "resistance": {"by_method": {"r²SCAN": {"specific_resistance_fOhm_m2": 2.65, "conductance_per_fOhm_m2": 0.2415, "perfect_crystal's_ballistic_conductance_per_fOhm_m2": {"lower Mo": 1.13, "upper Mo5Si3": 0.477}, "percent_of_channels_reflected": {"lower Mo": 78.7, "upper Mo5Si3": 49.4}, "percent_that_must_reflect_for_want_of_a_channel_at_the_same_wavevector_of_this_cell": {"lower Mo": 58.0, "upper Mo5Si3": 1.0}, "change_in_the_resistance_on_every_other_k_point_percent": 2.8}, "PBEsol": {"specific_resistance_fOhm_m2": 2.57, "conductance_per_fOhm_m2": 0.2475, "perfect_crystal's_ballistic_conductance_per_fOhm_m2": {"lower Mo": 1.18, "upper Mo5Si3": 0.48}, "percent_of_channels_reflected": {"lower Mo": 79.0, "upper Mo5Si3": 48.4}, "percent_that_must_reflect_for_want_of_a_channel_at_the_same_wavevector_of_this_cell": {"lower Mo": 60.0, "upper Mo5Si3": 1.0}, "change_in_the_resistance_on_every_other_k_point_percent": 1.5}, "LAK": {"specific_resistance_fOhm_m2": 2.78, "conductance_per_fOhm_m2": 0.2324, "perfect_crystal's_ballistic_conductance_per_fOhm_m2": {"lower Mo": 1.08, "upper Mo5Si3": 0.472}, "percent_of_channels_reflected": {"lower Mo": 78.4, "upper Mo5Si3": 50.7}, "percent_that_must_reflect_for_want_of_a_channel_at_the_same_wavevector_of_this_cell": {"lower Mo": 57.0, "upper Mo5Si3": 1.0}, "change_in_the_resistance_on_every_other_k_point_percent": 1.5}}, "range_across_methods_as_percent_of_their_mean": 7.7, "what_it_adds_to_a_via_of_10_by_10_nm_in_r²SCAN_ohm": 26.5, "specific_resistance_if_the_join_scattered_every_electron_at_random_from_r²SCAN's_leads_fOhm_m2": 1.49}, "adhesion": {"lower Mo | upper Mo5Si3": {"work_of_adhesion_J_m2": {"r²SCAN": 4.46, "PBEsol": 4.74, "RPBE": 3.87}, "work_functions_of_the_parted_faces_in_r²SCAN_eV": {"lower half": 4.46, "upper half": 4.43}}}, "with_copper_for_comparison": {"Cu(111) | Mo(110)": {"specific_resistance_fOhm_m2": {"r²SCAN": 1.46, "PBEsol": 1.39, "LAK": 1.53}, "work_of_adhesion_J_m2": {"r²SCAN": 3.58, "PBEsol": 3.82, "RPBE": 2.85}}, "Cu(111) | Mo-terminated Mo5Si3(110)": {"specific_resistance_fOhm_m2": {"r²SCAN": 2.23, "PBEsol": 2.28, "LAK": 2.19}, "work_of_adhesion_J_m2": {"r²SCAN": 3.41, "PBEsol": 3.65, "RPBE": 2.72}}}, "bonds_and_charges_in_r²SCAN": {"lower Mo | upper Mo5Si3": {"spacing_of_the_two_first_layers_A": 2.02, "their_ranges_of_heights_A": [0.57, 0.1], "pairs_of_the_two_materials": {"Mo-Si": {"shortest_A": 2.59, "within_3.07_A": {"per_nm2": 3.8, "mean_A": 2.67}}, "Mo-Mo": {"shortest_A": 2.36, "within_3.48_A": {"per_nm2": 41.6, "mean_A": 3.03}}}, "atoms_at_the_interface": {"lower Mo": {"Mo": {"atoms": 18, "mean_bader_charge_e": 0.03, "mean_hirshfeld_moment_muB": 0.0}}, "upper Mo5Si3": {"Mo": {"atoms": 8, "mean_bader_charge_e": 0.13, "mean_hirshfeld_moment_muB": 0.0}}}}, "the leads' deeper relaxed planes": {"lower Mo": {"Mo": {"atoms": 36, "mean_bader_charge_e": 0.01, "mean_hirshfeld_moment_muB": 0.0}}, "upper Mo5Si3": {"Si": {"atoms": 20, "mean_bader_charge_e": -0.53, "mean_hirshfeld_moment_muB": 0.0}, "Mo": {"atoms": 24, "mean_bader_charge_e": 0.3, "mean_hirshfeld_moment_muB": 0.01}}}, "net_bader_charge_e_per_nm2": {"lower Mo": 0.6, "upper Mo5Si3": -0.6}}, "notes": ["In r²SCAN and PBEsol: a crystal's potential in the slab strays from its bulk's by over 0.15 eV somewhere, so the slab may be too short.", "In RPBE the program warned that its search may have missed a lower electronic state of the stack.", "r²SCAN found moments of up to 1.5 μB in the stack and 1.3 μB in the upper half, counting the slab's far faces.", "RPBE found moments of up to 0.5 μB in the stack and 0.7 μB in the upper half, counting the slab's far faces."], "structure": {"about": "The relaxed slab. Its first 36 atoms and its next 48 are perfect crystal, which the lower and the upper lead continue.", "cell_A": [[9.6199, 0.0, 0.0], [0.0, 13.5012, 0.0], [0.0, 0.0, 35.0]], "atoms_A": [["Mo", 6.413, 0.0, 8.702], ["Mo", 8.017, 2.25, 8.702], ["Mo", 0.0, 4.5, 8.702], ["Mo", 1.603, 6.751, 8.702], ["Mo", 3.207, 9.001, 8.702], ["Mo", 4.81, 11.251, 8.702], ["Mo", 8.017, 11.251, 8.702], ["Mo", 0.0, 0.0, 8.702], ["Mo", 1.603, 2.25, 8.702], ["Mo", 3.207, 4.5, 8.702], ["Mo", 4.81, 6.751, 8.702], ["Mo", 6.413, 9.001, 8.702], ["Mo", 0.0, 9.001, 8.702], ["Mo", 1.603, 11.251, 8.702], ["Mo", 3.207, 0.0, 8.702], ["Mo", 4.81, 2.25, 8.702], ["Mo", 6.413, 4.5, 8.702], ["Mo", 8.017, 6.751, 8.702], ["Mo", 8.017, 0.0, 6.5], ["Mo", 0.0, 2.25, 6.5], ["Mo", 1.603, 4.5, 6.5], ["Mo", 3.207, 6.751, 6.5], ["Mo", 4.81, 9.001, 6.5], ["Mo", 6.413, 11.251, 6.5], ["Mo", 0.0, 11.251, 6.5], ["Mo", 1.603, 0.0, 6.5], ["Mo", 3.207, 2.25, 6.5], ["Mo", 4.81, 4.5, 6.5], ["Mo", 6.413, 6.751, 6.5], ["Mo", 8.017, 9.001, 6.5], ["Mo", 1.603, 9.001, 6.5], ["Mo", 3.207, 11.251, 6.5], ["Mo", 4.81, 0.0, 6.5], ["Mo", 6.413, 2.25, 6.5], ["Mo", 8.017, 4.5, 6.5], ["Mo", 0.0, 6.751, 6.5], ["Mo", 4.006, 6.886, 24.092], ["Mo", 1.601, 0.136, 24.092], ["Mo", 8.816, 6.886, 24.092], ["Mo", 6.411, 0.136, 24.092], ["Mo", 8.816, 2.115, 24.092], ["Mo", 6.411, 8.866, 24.092], ["Mo", 4.006, 2.115, 24.092], ["Mo", 1.601, 8.866, 24.092], ["Si", 8.816, 4.501, 25.021], ["Si", 6.411, 11.251, 25.021], ["Si", 4.006, 4.501, 25.021], ["Si", 1.601, 11.251, 25.021], ["Mo", 6.411, 3.161, 25.15], ["Mo", 4.006, 9.912, 25.15], ["Mo", 1.601, 3.161, 25.15], ["Mo", 8.816, 9.912, 25.15], ["Mo", 6.411, 5.84, 25.15], ["Mo", 4.006, 12.591, 25.15], ["Mo", 1.601, 5.84, 25.15], ["Mo", 8.816, 12.591, 25.15], ["Si", 7.613, 1.125, 26.162], ["Si", 5.208, 7.876, 26.162], ["Si", 2.803, 1.125, 26.162], ["Si", 0.398, 7.876, 26.162], ["Si", 0.398, 1.125, 26.162], ["Si", 7.613, 7.876, 26.162], ["Si", 5.208, 1.125, 26.162], ["Si", 2.803, 7.876, 26.162], ["Mo", 8.816, 5.84, 27.174], ["Mo", 6.411, 12.591, 27.174], ["Mo", 4.006, 5.84, 27.174], ["Mo", 1.601, 12.591, 27.174], ["Mo", 8.816, 3.161, 27.174], ["Mo", 6.411, 9.912, 27.174], ["Mo", 4.006, 3.161, 27.174], ["Mo", 1.601, 9.912, 27.174], ["Si", 6.411, 4.501, 27.303], ["Si", 4.006, 11.251, 27.303], ["Si", 1.601, 4.501, 27.303], ["Si", 8.816, 11.251, 27.303], ["Mo", 1.601, 2.115, 28.233], ["Mo", 8.816, 8.866, 28.233], ["Mo", 6.411, 2.115, 28.233], ["Mo", 4.006, 8.866, 28.233], ["Mo", 6.411, 6.886, 28.233], ["Mo", 4.006, 0.136, 28.233], ["Mo", 1.601, 6.886, 28.233], ["Mo", 8.816, 0.136, 28.233], ["Mo", 1.602, 13.483, 15.407], ["Mo", 3.282, 2.286, 15.348], ["Mo", 4.838, 4.5, 15.524], ["Mo", 6.411, 6.68, 14.953], ["Mo", 7.886, 9.012, 15.201], ["Mo", 0.082, 11.252, 15.513], ["Mo", 3.123, 11.25, 15.513], ["Mo", 4.939, -0.012, 15.201], ["Mo", 6.412, 2.321, 14.953], ["Mo", 7.985, 4.501, 15.525], ["Mo", 9.541, 6.715, 15.349], ["Mo", 1.603, 9.019, 15.407], ["Mo", 4.94, 9.013, 15.202], ["Mo", 6.412, 11.251, 15.361], ["Mo", 7.885, -0.012, 15.202], ["Mo", 9.543, 2.287, 15.348], ["Mo", 1.602, 4.501, 15.458], ["Mo", 3.279, 6.714, 15.347], ["Mo", 3.184, -0.011, 13.136], ["Mo", 4.753, 2.266, 13.051], ["Mo", 6.412, 4.5, 13.031], ["Mo", 8.072, 6.734, 13.052], ["Mo", 0.021, 9.012, 13.137], ["Mo", 1.603, 11.251, 13.218], ["Mo", 4.795, 11.252, 13.146], ["Mo", 6.411, 13.473, 13.03], ["Mo", 8.075, 2.267, 13.053], ["Mo", 0.013, 4.501, 13.176], ["Mo", 1.601, 6.758, 13.172], ["Mo", 3.186, 9.013, 13.135], ["Mo", 6.414, 9.029, 13.03], ["Mo", 8.03, 11.25, 13.146], ["Mo", 0.019, -0.012, 13.135], ["Mo", 1.603, 2.243, 13.172], ["Mo", 3.192, 4.5, 13.176], ["Mo", 4.749, 6.734, 13.053], ["Mo", 4.8, -0.01, 10.908], ["Mo", 6.413, 2.25, 10.883], ["Mo", 8.028, 4.5, 10.893], ["Mo", 0.011, 6.744, 10.916], ["Mo", 1.603, 9.012, 10.933], ["Mo", 3.195, 11.252, 10.93], ["Mo", 6.413, 11.251, 10.884], ["Mo", 8.026, -0.011, 10.909], ["Mo", 0.011, 2.256, 10.916], ["Mo", 1.603, 4.5, 10.939], ["Mo", 3.194, 6.745, 10.916], ["Mo", 4.799, 9.011, 10.909], ["Mo", 8.025, 9.011, 10.908], ["Mo", 0.011, 11.251, 10.93], ["Mo", 1.603, -0.011, 10.933], ["Mo", 3.194, 2.257, 10.916], ["Mo", 4.798, 4.5, 10.893], ["Mo", 6.413, 6.751, 10.883], ["Mo", 1.602, 6.928, 17.381], ["Mo", 8.984, 0.238, 17.35], ["Mo", 6.413, 7.056, 17.284], ["Mo", 3.842, 0.239, 17.35], ["Mo", 6.413, 1.946, 17.284], ["Mo", 3.841, 8.763, 17.35], ["Mo", 1.602, 2.073, 17.381], ["Mo", 8.983, 8.763, 17.35], ["Si", 6.411, 4.501, 17.81], ["Si", 4.12, 11.251, 17.916], ["Si", 1.601, 4.501, 18.045], ["Si", 8.704, 11.251, 17.916], ["Mo", 4.003, 3.206, 18.226], ["Mo", 1.602, 9.959, 18.23], ["Mo", 8.821, 3.206, 18.228], ["Mo", 6.413, 9.875, 18.007], ["Mo", 4.003, 5.795, 18.227], ["Mo", 1.602, 12.543, 18.23], ["Mo", 8.821, 5.795, 18.227], ["Mo", 6.411, 12.628, 18.008], ["Si", 5.202, 1.119, 19.304], ["Si", 2.794, 7.866, 19.384], ["Si", 0.41, 1.135, 19.384], ["Si", 7.622, 7.883, 19.304], ["Si", 7.622, 1.118, 19.304], ["Si", 5.202, 7.883, 19.303], ["Si", 2.794, 1.136, 19.383], ["Si", 0.41, 7.866, 19.384], ["Mo", 6.412, 5.769, 20.193], ["Mo", 4.015, 12.543, 20.237], ["Mo", 1.602, 5.805, 20.294], ["Mo", 8.81, 12.543, 20.238], ["Mo", 6.412, 3.233, 20.193], ["Mo", 4.014, 9.96, 20.238], ["Mo", 1.601, 3.196, 20.294], ["Mo", 8.809, 9.96, 20.237], ["Si", 3.995, 4.501, 20.427], ["Si", 1.602, 11.251, 20.428], ["Si", 8.828, 4.501, 20.427], ["Si", 6.412, 11.251, 20.31], ["Mo", 8.798, 2.128, 21.355], ["Mo", 6.411, 8.885, 21.332], ["Mo", 4.026, 2.128, 21.355], ["Mo", 1.602, 8.885, 21.366], ["Mo", 4.026, 6.874, 21.355], ["Mo", 1.602, 0.116, 21.366], ["Mo", 8.798, 6.874, 21.356], ["Mo", 6.412, 0.117, 21.332], ["Si", 6.411, 2.231, 22.701], ["Si", 4.013, 8.988, 22.708], ["Si", 1.601, 2.234, 22.722], ["Si", 8.809, 8.988, 22.708], ["Si", 6.412, 6.77, 22.701], ["Si", 4.014, 0.014, 22.708], ["Si", 1.602, 6.767, 22.722], ["Si", 8.81, 0.014, 22.708], ["Mo", 5.217, 4.502, 22.715], ["Mo", 2.812, 11.253, 22.727], ["Mo", 0.4, 4.502, 22.737], ["Mo", 7.609, 11.252, 22.698], ["Mo", 7.606, 4.5, 22.715], ["Mo", 5.214, 11.25, 22.698], ["Mo", 2.803, 4.499, 22.736], ["Mo", 0.391, 11.25, 22.727]]}, "run_times": ["r²SCAN relaxation of a bulk crystal, in our DFT code (1 atoms): 4 s on 8 vCPUs (AMD EPYC).", "r²SCAN relaxation of a bulk crystal, in our DFT code (16 atoms): 47 s on 16 vCPUs (AMD EPYC).", "r²SCAN relaxation of the bulk crystals on their common plane lattice, in our DFT code (16 atoms): 70 s on 16 vCPUs (AMD EPYC).", "search for the stack's forms with the learned potentials PET-MAD-XS and PET-MAD, 2 runs (202 atoms): 1,060 to 1,392 s each on 16 vCPUs (AMD EPYC).", "r²SCAN relaxation of the stack, in our DFT code, 5 runs (200 to 203 atoms): 31 to 40 s each on one H100.", "r²SCAN single point of a strained bulk crystal, in our DFT code (1 atoms): 18 s on 16 vCPUs (AMD EPYC).", "r²SCAN single point, in our DFT code, 5 runs (90 to 202 atoms): 55 to 290 s each on one H100.", "r²SCAN relaxation of one of the parted halves, in our DFT code (90 atoms): 174 s on 16 vCPUs (AMD EPYC).", "r²SCAN single point, in our DFT code, in which at least one calculation stopped for want of memory: 630 s on 16 vCPUs (AMD EPYC).", "PBEsol relaxation of a bulk crystal, in our DFT code (1 atoms): 6 s on 8 vCPUs (AMD EPYC).", "PBEsol relaxation of a bulk crystal, in our DFT code (16 atoms): 26 s on 16 vCPUs (AMD EPYC).", "PBEsol single point, in our DFT code (90 atoms): 2,100 s on 16 vCPUs (Intel Xeon).", "RPBE relaxation of a bulk crystal, in our DFT code (1 atoms): 6 s on 8 vCPUs (AMD EPYC).", "RPBE relaxation of a bulk crystal, in our DFT code (16 atoms): 99 s on 16 vCPUs (Intel Xeon).", "RPBE single point, in our DFT code, in which at least one calculation stopped for want of memory: 452 s on 16 vCPUs (Intel Xeon).", "RPBE single point, in our DFT code, 3 runs (90 to 202 atoms): 29 to 282 s each on one H100.", "r²SCAN relaxation of one of the parted halves, in our DFT code, 2 runs (112 atoms): 13 to 20 s each on one H100.", "PBEsol single point, in our DFT code, 2 runs (112 to 202 atoms): 24 to 47 s each on one H100.", "r²SCAN transmission in our DFT code (484 atoms): 322 s on one H100.", "PBEsol transmission in our DFT code (484 atoms): 297 s on one H100.", "LAK transmission in our DFT code (484 atoms): 846 s on one H100."]}